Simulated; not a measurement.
{"material": "amorphous SiO₂/largely crystalline HfO₂ with an oxide layer of 50% La and 50% Sc", "family": "dipole layers between amorphous silica and largely crystalline hafnia", "design": {"dopant": "La", "codopant": "Sc", "share": 50}, "added_cations_1e14_per_cm2": {"La": 3.63, "Sc": 3.63}, "method": "Learned potentials made this structure. NEP89 quenched the two films, and PET-MAD relaxed them, and then, with every mass set to 25 u, melted the middle of the stack at 5000 K, held it at 3200 K for 4.5 ps, cooled it to 1400 K in 9 ps and then to 100 K, and relaxed it. r²SCAN at 500 eV (PAW, Γ point, dipole correction) then relaxed it for up to 12 steps, towards 0.12 eV/Å. Atoms tagged 0 stayed where the potentials put them, and those tagged 2 moved as one body. The undoped stacks' and crystalline oxides' values were calculated beforehand in the DFT code, with the same PAW files. A threshold shift is the vacuum step of a blank, which is the same stack with a layer of HfO₂, less this stack's.", "check_against_measurements": "This method missed its check: for six elements, differences between mean shifts were 0.32 V off, where 0.25 was allowed and predicting no change gives 0.44. That supports a large change's direction, and not its size. The other quantities are unchecked. Measured with Sc alone, in other stacks: −0.05 V for a whole film of its oxide, with fixed charge taken out (Adachi et al., ECS Transactions 11(4), 157, 2007).", "limits": "There is no silicon channel, gate metal or fixed charge, and the layer was put at the interface by hand. The potentials have no explicit long-range electrostatics. PET-MAD's energies favour large dipoles more than r²SCAN's do, so it probably exaggerates differences between layers. The slab's free faces can set its gap. The melt's height is fixed by an assumed volume for each oxide, which the added thickness mostly repeats.", "note": "This is one small glass. Its step scatters from glass to glass by 0.6 to 1.2 V, depending on the layer, so only the mean of many is a prediction. A state's shares are as the DFT code divides it among the atoms, and another division would give other shares.", "zero_of_the_shifts": "The blank only adds HfO₂ to HfO₂, which should shift nothing, yet its vacuum step lies 0.26 ± 0.05 V from that of the stack with no layer, for an unknown cause. So the zero of these shifts is unsure by about that much, and those from the blank were mostly more negative than the measured ones.", "threshold_shift_of_all_cells_V": {"mean": -0.437, "standard_error": 0.065, "cells": 128, "mean_from_the_stack_with_no_layer": -0.172}, "r2SCAN": {"vacuum_step_hafnia_less_silica_eV": -1.637, "slab_gap_eV": 4.193, "highest_filled_state_shares": {"O": 0.95, "Si": 0.03, "Hf": 0.0, "La": 0.02, "Sc": 0.0}, "lowest_empty_state_shares": {"O": 0.36, "Si": 0.01, "Hf": 0.15, "La": 0.05, "Sc": 0.44}, "threshold_shift_V": 0.342, "largest_force_left_eV_per_angstrom": 0.108, "dopants": {"La": {"effective_coordination_number": 6.02, "oxygen_bond_angstrom": 2.455, "share_of_its_oxygens_on_Si": 0.61, "share_of_its_oxygens_on_Hf": 0.43}, "Sc": {"effective_coordination_number": 5.05, "oxygen_bond_angstrom": 2.094, "share_of_its_oxygens_on_Si": 0.43, "share_of_its_oxygens_on_Hf": 0.62}}, "Si_O_Si_bridges": 38, "oxygens_on_one_Si": 20, "O_O_bonds": 0}, "structure_from_the_learned_potentials": {"cell_angstrom": [10.5, 10.5, 29.0], "elements": "O O Si O O O O Si O O O Si O O O Si O Si Si O O O O O O O Si O Si Si O O O Si O O Si O Si O Si O O O O Si O O Si O Si O O O O Si O O Si O O Si Si O O Si Si O Si Si O O O O Hf O O O O O O O O O Hf Hf O Hf Hf O O Hf O Hf O O O Hf O Hf Hf O O O O O O Hf Hf O O O Hf Hf O O Hf O Hf O O Hf O O O Hf O O O O Hf Hf O Hf O O O Hf O O O O Hf Hf La O O La Sc O O Sc O O O La La O Sc O O O Sc O", "tags": "10001001100001100100101100100110101011111001100111110011100001001111001122121112221222121112211211212121222122111212121122221221111222112111212111111111111111111111", "positions_angstrom": [[3.608, 9.494, 10.143], [10.329, 9.98, 5.41], [3.38, 1.358, 6.113], [6.757, 5.049, 8.307], [8.794, 9.664, 9.128], [6.169, 8.656, 5.61], [4.841, 9.188, 7.792], [2.176, 8.988, 10.824], [10.287, 6.521, 11.866], [3.032, 5.545, 5.185], [8.821, 7.913, 5.486], [7.364, 7.682, 6.153], [7.902, 3.769, 6.338], [4.536, 7.578, 14.134], [3.111, 1.997, 10.316], [0.332, 0.782, 6.228], [10.494, 8.426, 7.518], [4.195, 2.085, 9.108], [10.331, 9.633, 8.608], [9.469, 2.91, 8.334], [8.228, 7.412, 10.322], [4.723, 3.605, 8.934], [5.241, 6.105, 10.292], [5.297, 0.884, 9.378], [10.488, 4.592, 6.63], [1.016, 7.548, 5.219], [10.092, 3.764, 9.556], [3.54, 8.05, 5.847], [9.413, 3.357, 6.774], [4.612, 8.406, 15.535], [5.475, 5.361, 13.045], [0.295, 0.471, 7.832], [10.485, 2.693, 10.646], [10.304, 8.426, 5.888], [1.22, 6.656, 14.128], [1.853, 0.997, 5.793], [10.25, 6.947, 13.459], [9.532, 0.23, 15.219], [3.232, 2.148, 11.935], [9.083, 4.908, 10.077], [0.116, 2.471, 12.23], [9.912, 2.078, 5.906], [6.963, 6.157, 5.85], [6.331, 3.853, 10.864], [0.913, 4.608, 9.11], [3.625, 4.202, 5.951], [1.872, 6.428, 7.35], [0.913, 9.278, 9.789], [7.691, 8.476, 9.207], [1.784, 9.747, 12.208], [5.74, 4.745, 9.596], [9.994, 1.018, 12.536], [3.558, 1.579, 7.72], [3.666, 2.724, 5.262], [1.484, 0.81, 14.952], [4.944, 9.796, 9.292], [2.514, 7.457, 11.238], [4.324, 0.111, 5.646], [2.386, 6.914, 5.867], [5.187, 4.408, 6.319], [7.48, 7.823, 7.753], [8.914, 6.13, 11.085], [4.714, 9.126, 6.191], [2.556, 3.998, 7.175], [7.843, 5.821, 12.241], [5.622, 3.894, 12.342], [8.791, 3.793, 16.769], [1.736, 2.445, 12.542], [6.7, 4.818, 6.696], [1.29, 4.928, 7.586], [6.877, 9.503, 13.661], [6.294, 9.018, 9.905], [6.444, 5.707, 23.751], [1.194, 8.461, 21.99], [2.834, 3.169, 18.455], [1.186, 5.733, 21.799], [0.848, 7.316, 18.441], [7.598, 4.009, 15.687], [6.505, 2.893, 13.272], [4.698, 8.463, 21.978], [4.697, 0.488, 21.793], [6.445, 0.457, 23.746], [1.223, 9.883, 18.058], [2.942, 5.708, 23.744], [9.947, 9.581, 22.288], [8.193, 1.744, 23.383], [2.897, 4.441, 20.177], [8.193, 6.993, 23.38], [1.107, 0.634, 19.711], [9.957, 4.992, 20.146], [8.737, 5.076, 17.76], [4.694, 1.746, 23.377], [4.693, 3.211, 21.988], [4.677, 0.54, 19.643], [4.143, 1.454, 17.806], [9.944, 8.146, 23.815], [4.288, 9.991, 15.203], [8.265, 0.829, 19.618], [6.442, 8.148, 23.802], [4.745, 5.49, 19.627], [4.694, 6.998, 23.372], [6.8, 0.712, 15.672], [6.442, 2.898, 23.812], [2.837, 1.782, 19.915], [1.19, 3.208, 21.987], [9.941, 5.704, 23.751], [8.2, 8.458, 21.99], [3.183, 0.963, 16.011], [9.939, 4.328, 22.28], [9.941, 2.896, 23.808], [6.062, 6.739, 18.859], [8.12, 10.046, 18.023], [6.6, 8.602, 18.413], [2.941, 4.329, 22.28], [9.934, 9.814, 20.137], [2.948, 8.147, 23.801], [2.772, 8.505, 18.425], [9.948, 0.455, 23.759], [8.131, 5.719, 19.608], [4.676, 9.41, 18.397], [2.942, 2.897, 23.807], [2.947, 9.58, 22.276], [8.2, 0.482, 21.802], [4.695, 5.733, 21.795], [8.39, 7.618, 19.17], [1.192, 1.744, 23.379], [2.949, 0.456, 23.744], [3.172, 6.881, 19.516], [1.498, 4.677, 18.01], [6.475, 9.737, 20.149], [0.429, 10.224, 13.592], [6.444, 4.329, 22.282], [8.191, 3.204, 21.988], [1.191, 6.995, 23.379], [6.409, 1.647, 19.302], [9.269, 8.15, 16.452], [8.192, 5.732, 21.798], [1.307, 5.752, 19.662], [10.207, 3.706, 15.975], [2.868, 9.732, 20.143], [1.19, 0.486, 21.798], [1.688, 1.949, 17.294], [6.451, 9.58, 22.277], [7.904, 9.557, 15.379], [6.116, 2.52, 16.959], [6.517, 4.564, 20.172], [8.621, 2.317, 17.423], [6.154, 7.472, 12.208], [8.177, 4.37, 13.756], [4.519, 4.2, 18.095], [4.413, 2.177, 15.225], [5.671, 0.863, 13.948], [3.41, 7.949, 16.576], [9.263, 6.052, 14.398], [10.021, 1.807, 19.599], [0.229, 6.148, 16.323], [3.07, 6.046, 12.778], [9.808, 3.579, 13.05], [9.831, 8.768, 18.263], [6.137, 8.425, 16.302], [4.17, 1.056, 12.617], [9.849, 8.515, 13.585], [10.483, 1.68, 16.246], [3.984, 3.613, 12.178]]}, "structure_after_r2SCAN": {"cell_angstrom": [10.5, 10.5, 29.0], "elements": "O O Si O O O O Si O O O Si O O O Si O Si Si O O O O O O O Si O Si Si O O O Si O O Si O Si O Si O O O O Si O O Si O Si O O O O Si O O Si O O Si Si O O Si Si O Si Si O O O O Hf O O O O O O O O O Hf Hf O Hf Hf O O Hf O Hf O O O Hf O Hf Hf O O O O O O Hf Hf O O O Hf Hf O O Hf O Hf O O Hf O O O Hf O O O O Hf Hf O Hf O O O Hf O O O O Hf Hf La O O La Sc O O Sc O O O La La O Sc O O O Sc O", "tags": "10001001100001100100101100100110101011111001100111110011100001001111001122121112221222121112211211212121222122111212121122221221111222112111212111111111111111111111", "positions_angstrom": [[3.611, 9.476, 10.129], [10.329, 9.98, 5.41], [3.38, 1.358, 6.113], [6.757, 5.049, 8.307], [8.793, 9.673, 9.128], [6.169, 8.656, 5.61], [4.841, 9.188, 7.792], [2.185, 8.921, 10.779], [10.291, 6.471, 11.787], [3.032, 5.545, 5.185], [8.821, 7.913, 5.486], [7.364, 7.682, 6.153], [7.902, 3.769, 6.338], [4.526, 7.497, 13.995], [3.078, 1.976, 10.276], [0.332, 0.782, 6.228], [10.494, 8.426, 7.518], [4.192, 2.083, 9.1], [10.331, 9.633, 8.608], [9.469, 2.91, 8.334], [8.225, 7.396, 10.285], [4.723, 3.605, 8.934], [5.22, 6.067, 10.292], [5.295, 0.884, 9.381], [10.488, 4.592, 6.63], [1.016, 7.548, 5.219], [10.101, 3.754, 9.546], [3.54, 8.05, 5.847], [9.413, 3.357, 6.774], [4.635, 8.281, 15.411], [5.491, 5.249, 13.036], [0.295, 0.471, 7.832], [10.531, 2.676, 10.609], [10.304, 8.426, 5.888], [1.238, 6.614, 14.019], [1.853, 0.997, 5.793], [10.25, 6.876, 13.379], [9.512, 0.138, 15.11], [3.215, 2.064, 11.897], [9.056, 4.874, 10.038], [0.115, 2.382, 12.179], [9.912, 2.078, 5.906], [6.963, 6.157, 5.85], [6.342, 3.813, 10.84], [0.912, 4.612, 9.108], [3.625, 4.202, 5.951], [1.872, 6.428, 7.35], [0.915, 9.256, 9.772], [7.694, 8.484, 9.198], [1.795, 9.638, 12.184], [5.749, 4.722, 9.589], [9.998, 0.915, 12.419], [3.558, 1.579, 7.72], [3.666, 2.724, 5.262], [1.47, 0.669, 14.876], [4.943, 9.795, 9.288], [2.521, 7.379, 11.129], [4.324, 0.111, 5.646], [2.386, 6.914, 5.867], [5.187, 4.408, 6.319], [7.48, 7.823, 7.753], [8.902, 6.105, 11.03], [4.714, 9.126, 6.191], [2.556, 3.998, 7.175], [7.842, 5.794, 12.19], [5.618, 3.801, 12.312], [8.824, 3.656, 16.657], [1.73, 2.353, 12.529], [6.7, 4.818, 6.696], [1.29, 4.928, 7.586], [6.87, 9.397, 13.537], [6.296, 9.016, 9.896], [6.504, 5.555, 23.592], [1.254, 8.309, 21.832], [2.889, 3.025, 18.328], [1.245, 5.581, 21.64], [0.895, 7.168, 18.311], [7.628, 3.899, 15.588], [6.498, 2.77, 13.206], [4.758, 8.311, 21.82], [4.756, 0.336, 21.635], [6.504, 0.305, 23.588], [1.285, 9.732, 17.887], [3.001, 5.556, 23.586], [10.006, 9.429, 22.129], [8.252, 1.592, 23.224], [2.957, 4.288, 20.027], [8.253, 6.841, 23.222], [1.167, 0.478, 19.546], [10.015, 4.834, 19.999], [8.808, 4.955, 17.624], [4.754, 1.594, 23.218], [4.752, 3.059, 21.829], [4.733, 0.387, 19.486], [4.18, 1.294, 17.672], [10.004, 7.994, 23.656], [4.294, 9.864, 15.117], [8.306, 0.669, 19.453], [6.502, 7.996, 23.644], [4.807, 5.345, 19.466], [4.753, 6.846, 23.213], [6.803, 0.58, 15.54], [6.501, 2.746, 23.653], [2.891, 1.634, 19.79], [1.25, 3.056, 21.829], [10.001, 5.552, 23.592], [8.26, 8.306, 21.831], [3.191, 0.833, 15.895], [9.999, 4.176, 22.122], [10.0, 2.744, 23.649], [6.119, 6.582, 18.686], [8.163, 9.894, 17.852], [6.658, 8.443, 18.257], [3.0, 4.177, 22.122], [9.995, 9.662, 19.98], [3.007, 7.995, 23.643], [2.825, 8.348, 18.286], [10.007, 0.303, 23.601], [8.187, 5.582, 19.464], [4.732, 9.25, 18.261], [3.001, 2.745, 23.649], [3.007, 9.428, 22.118], [8.259, 0.33, 21.644], [4.755, 5.581, 21.636], [8.441, 7.477, 19.035], [1.252, 1.592, 23.221], [3.008, 0.304, 23.586], [3.23, 6.725, 19.369], [1.564, 4.533, 17.866], [6.545, 9.578, 19.992], [0.4, 10.125, 13.504], [6.504, 4.177, 22.123], [8.25, 3.052, 21.829], [1.25, 6.843, 23.22], [6.448, 1.492, 19.162], [9.308, 8.009, 16.319], [8.251, 5.58, 21.64], [1.363, 5.602, 19.51], [10.244, 3.543, 15.879], [2.914, 9.574, 19.989], [1.249, 0.334, 21.64], [1.715, 1.801, 17.208], [6.51, 9.428, 22.118], [7.925, 9.434, 15.249], [6.131, 2.404, 16.807], [6.573, 4.42, 20.017], [8.609, 2.192, 17.321], [6.142, 7.428, 12.13], [8.161, 4.303, 13.663], [4.568, 4.054, 17.943], [4.39, 2.071, 15.108], [5.686, 0.755, 13.824], [3.461, 7.77, 16.453], [9.307, 5.93, 14.311], [10.074, 1.632, 19.413], [0.293, 5.989, 16.195], [3.082, 5.933, 12.654], [9.787, 3.475, 12.994], [9.884, 8.618, 18.11], [6.168, 8.28, 16.149], [4.148, 0.941, 12.531], [9.786, 8.426, 13.507], [10.499, 1.526, 16.176], [3.986, 3.516, 12.148]]}, "run_times": ["melt and quench of 2 cells with the learned potential PET-MAD, 64 runs (164 atoms): 2,180 to 5,998 s each on 4 vCPUs (AMD EPYC, Intel Xeon).", "r²SCAN relaxation, 128 runs (164 atoms): 141 to 934 s each on 16 vCPUs (AMD EPYC, Intel Xeon).", "HSE06 single point, 4 runs (164 atoms): 595 to 769 s each on 16 vCPUs (AMD EPYC, Intel Xeon)."]}